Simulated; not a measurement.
{"formula": "Ag2HgGeS4", "space_group": "I-42m", "property": "point defect", "of": {"defect": "Cr on Ge's site"}, "method": {"name": "HSE06 supercell at one k-point, with the atoms held where r²SCAN left them after a search in PBEsol, and corrected for its size", "program": "VASP 6.6.1, with our DFT code for the band gap and the permittivities, and pydefect 0.10.1 for the correction", "known_error": "Twelve levels of V to Ni in five semiconductors, none an oxide or halide, lay 0.2 eV too near the valence band on average and up to 0.75."}, "notes": ["Charges from +2 to −4 were calculated, in a supercell of 48 atoms whose images lie 10.6 Å apart. There, at one mean-value k-point, away from Γ, VASP relaxed 37 defect structures with PBEsol, and then, with r²SCAN, the best at each charge that the defect held. A relaxation stops, often at its first step in the second functional, once it is predicted to gain under 4 meV more in the first or 8 meV in the second, and that gain is counted. One that runs out of steps may have up to 50 meV left. The size correction (after Kumagai and Oba) uses a static permittivity of 10.2 to 15.4 by axis, from our DFT code's perturbation theory with r²SCAN. That functional gives this crystal a direct gap of only 0.55 eV, so the permittivity is a rough one, from a coarse k-mesh that avoids the points of high symmetry.", "Where Cr has a partly filled d or f shell, its levels are less sure, since its structures and spins come from semilocal functionals, and a hybrid too can misplace such a shell.", "Only the nearest neighbours are listed, so longer bonds may be left out.", "The remaining notes are on the crystal's structure and ground state.", "r²SCAN puts Cu's and Ag's filled d levels too high, so such a compound's gap is typically 0.6 to 1.1 eV too narrow, and can close."], "structure": {"cell": {"a": 5.627, "c": 11.701}, "sites": [["Ag", "4d", 0, 0.5, 0.25], ["Hg", "2a", 0, 0, 0], ["Ge", "2b", 0, 0, 0.5], ["S", "8i", 0.2232, 0.2232, 0.3837]], "relaxed_in": "r²SCAN", "starting_structure": "a calculated one from the Alexandria database"}, "values": {"host_band_gap_eV": 1.23, "stable_charges": [0, -1], "transition_levels": [{"charges": "0/-1", "above_valence_band_eV": 0.99, "below_conduction_band_eV": 0.24}]}, "ground_state": {"method": "r²SCAN", "program": "our DFT code", "energy_above_hull_meV_per_atom": 11, "magnetic_order": "none"}, "notes_on_the_results": {"notes": ["VASP then ran HSE06 on six of the defect's structures and on the perfect cell, with the atoms held. Those are the states that were stable in r²SCAN or might become so, with any other spin that lay lowest in PBEsol but that neither of the two could hold, and the hybrid hasn't tested any other charge. The valence-band top is the perfect cell's highest level, moved by r²SCAN's step from its k-point to the true top, and the gap of 1.2 eV is HSE06's by our DFT code. These values leave out spin–orbit coupling, which narrows the ground state's gap by 0.03 eV.", "As the Fermi level rises through the gap, the defect's charge goes from 0 to −1. (0/−1) lies 0.99 eV above the valence-band top and 0.24 eV below the conduction-band bottom. No positive state was found to be stable in the gap (though the crossing (+1/0) lies only 0.05 eV inside the valence band).", "Counting from the valence-band top, the study from r²SCAN's energies, in the same gap, has (+1/0) at 0.41 eV.", "At a charge of 0, with two unpaired electrons and 84% of the atoms' spin on one Cr, it has 4 S at 2.21 Å, where Ge had 4 S at 2.24 Å. At a charge of −1, with three unpaired electrons and 90% of the atoms' spin on one Cr, it has 4 S at 2.27 Å, where Ge had 4 S at 2.24 Å.", "In HSE06 some of the charge is in a band at a charge of −3 and −4, so those are left out.", "The remaining notes are on the crystal's structure and ground state.", "The crystal lies 11 meV per atom above another structure of this formula, one from the Materials Project in space group Pc."]}, "run_times": {"this_property": ["Our DFT code, HSE06 single point with band energies (8 atoms, 75 k-points, bands at 3 k-points): 53 s on 16 vCPUs (AMD EPYC).", "Our DFT code, r²SCAN single point with band energies (8 atoms, 5×5×5 k-mesh, bands at 4 k-points): 11 s on 4 vCPUs (AMD EPYC).", "Our DFT code, r²SCAN DFPT permittivity and Born charges with their ground state (8 atoms, 75 k-points): 4.5 min on 4 vCPUs (AMD EPYC).", "Our DFT code, r²SCAN DFPT Γ-point phonons with their ground state (8 atoms, 75 k-points): 8.2 min on 16 vCPUs (AMD EPYC).", "pydefect, finite-size charge corrections, 44 runs: 2 to 3 s each on 4 vCPUs, summing to 1.8 min.", "Its runs, timed or not, include those on the perfect crystal, and the semilocal search for the defect's structures."]}}